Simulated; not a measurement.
{"formula": "Y4CO", "space_group": "P2/m", "property": "a calculation that gave no result", "of": {"calculation": "magnetocrystalline anisotropy", "settings": {"functional": "r2SCAN", "self-consistent": false}}, "method": {"name": "magnetocrystalline anisotropy, for the crystal as relaxed in r²SCAN+rVV10", "program": "dft"}, "caution": "The crystal's structure or ground state is in some doubt; see the notes after the results.", "structure": {"cell": {"a": 5.911, "b": 3.563, "c": 6.101, "beta": 90.13}, "sites": [["Y", "2m", 0.2293, 0, 0.6681], ["Y", "2n", 0.2314, 0.5, 0.1675], ["C", "1a", 0, 0, 0], ["O", "1f", 0, 0.5, 0.5]], "relaxed_in": "r²SCAN+rVV10", "starting_structure": "a calculated one from the Alexandria database"}, "ground_state": {"method": "r²SCAN+rVV10", "program": "dft", "energy_above_hull_meV_per_atom": 70, "magnetic_order": "antiferromagnetic"}, "notes_on_the_results": {"notes": ["The anisotropy is not settled, since the spins' response to spin–orbit coupling could not be solved.", "The remaining notes are on the crystal's structure and ground state.", "Only some starts reach its moments, and DFT often gives such a metal moments that the real one lacks, so this one's may not be real."]}, "run_times": {"this_calculation": ["r²SCAN single point with force-theorem magnetic anisotropy, stopped by an error (6 atoms, 378 k-points, spin-polarised): 75 s on 16 vCPUs (AMD EPYC)."]}}